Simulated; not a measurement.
{"formula": "Ba2Sn3S8", "space_group": "C2/m", "property": "effective masses", "method": {"name": "r²SCAN+rVV10 without spin–orbit coupling or phonons, as the bare bands' conductivity masses, averaged over each edge's carriers at 300 K", "program": "The DFT code and BoltzTraP2 26.3.1", "known_error": "In our tests against HSE06 with spin–orbit coupling, r²SCAN's mean masses were 8% off for the electrons of 12 semiconductors and 13% off for the holes of nine, which were mostly too light."}, "notes": ["A carrier's mass is the harmonic mean over directions.", "The distance to the next band is the least at one k-point, among the states within 0.1 eV of the edge.", "Coordinates of k are in the reciprocal axes of the conventional cell.", "The remaining notes are on the crystal's structure and ground state.", "The gap in r²SCAN+rVV10 is typically 20 to 30% too narrow, by our tests."], "structure": {"cell": {"a": 14.926, "b": 7.628, "c": 6.589, "beta": 108.4}, "sites": [["Ba", "4i", 0.2679, 0, 0.8303], ["Sn", "2a", 0, 0, 0], ["Sn", "4h", 0, 0.2596, 0.5], ["S", "4i", 0.1004, 0, 0.4006], ["S", "4i", 0.386, 0, 0.5208], ["S", "8j", 0.0977, 0.2309, 0.8912]], "relaxed_in": "r²SCAN+rVV10", "starting_structure": "a calculated one from the Alexandria database"}, "values": {"electron_mass_mₑ": 0.37, "electron_masses_by_direction_mₑ": {"along b": 0.27, "at 9° from [10−1]": 0.39, "at 29° from the normal to the ab plane": 0.54}, "electron_density_of_states_mass_mₑ": 0.37, "effective_density_of_conduction_states_at_300_K_per_cm3": 5.7e+18, "conduction_bottom_at": "Γ", "distance_to_the_next_conduction_band_eV": 0.53, "hole_mass_mₑ": 2.5, "hole_masses_by_direction_mₑ": {"along b": 1.2, "at 26° from [10−1]": 3.6, "at 18° from [101]": 8.5}, "hole_density_of_states_mass_mₑ": 7.3, "effective_density_of_valence_states_at_300_K_per_cm3": 5e+20, "valence_top_at": "near k = (0.19, 0.47, 0.1)", "distance_to_the_next_valence_band_eV": 0.2}, "ground_state": {"method": "r²SCAN+rVV10", "program": "dft", "energy_above_hull_meV_per_atom": 75, "magnetic_order": "none"}, "run_times": {"this_property": ["r²SCAN+rVV10 single point with band energies, 6 runs (13 atoms, 30 k-points): from 8 s (bands at 46 k-points) to 25 s (bands at 320 k-points) on 16 vCPUs (AMD EPYC), summing to 97 s.", "r²SCAN+rVV10 single point with band energies (13 atoms, 30 k-points, bands at 1 k-point): 9 s on 4 vCPUs (AMD EPYC).", "BoltzTraP2, band interpolation and Boltzmann transport (13 atoms, 5 bands, 727 irreducible k-points): 23 s on 4 vCPUs (Intel Xeon).", "Together these used 28 vCPU-minutes."]}}